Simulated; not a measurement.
{"series": "Rh(CH2CHCH2)(CO)2* → Rh(CH2CHCH2)(CO)* + CO* on Rh(111)", "what_changes": "the layer that covers the face", "about": "These values are gathered from the members' own records, and the series may have further members that aren't given here. A pair of members is compared in the methods that have both. The methods disagree on it if two put it in opposite orders, each by more than any stated margin, and it's otherwise too close to tell if one is within that margin. Signs are counted likewise. A percentage is null where the mean size is within the margin. Agreement between methods doesn't show that they're right.", "quantities": [{"quantity": "the top above the free molecule, in eV", "methods_and_checks": ["Plane-wave PAW DFT. rev-vdW-DF2 made the structures and vibrations, from starts that learned potentials proposed, and r²SCAN+rVV10, optB88-vdW and RPBE are single points on those structures. optB88-vdW is close kin to rev-vdW-DF2, so their agreement shows little. RPBE has no dispersion, so it binds large fragments too weakly, to the slab and to each other. A star marks what is adsorbed. Energies are electronic, with no zero-point energy unless they say so. PET-MAD ran with D3 dispersion. A covered cell keeps its whole layer, and no barrier to getting through that is counted. Against 15 barriers of small molecules on Ru, Rh, Ir and NiAl, derived from measurements (three are those of functionals that match molecular beams, one of them RPBE), the mean absolute error was 0.41 eV (46% of the mean size) in rev-vdW-DF2, 0.50 (55%) in r²SCAN+rVV10, 0.35 (39%) in optB88-vdW and 0.16 (18%) in RPBE. On average rev-vdW-DF2 put the 7 from the gas 0.56 eV (77%) too low, the 5 splittings on the surface 0.29 eV (31%) too low and the 3 recombinations 0.28 eV (22%) too high. In rev-vdW-DF2, 29 differences between them of over 0.2 eV (0.87 on average) were 58% off, and 86% had the right sign. So rev-vdW-DF2 missed our pass mark (0.2 eV and 25%, with differences under 50% off and 85% right in sign). RPBE met it. Trends between faces are barely tested. No measured case had a halogen, a precursor or a large ligand, or was on Mo or a silicide. That check is of clean faces. Among spectators only two values were checked, water's binding among O on Ru and CO's barrier to burning among O on Rh (with 0.44 of a layer, against the measured 0.5), and the mean absolute error was 0.18 eV (20% of the mean size) in rev-vdW-DF2, 0.33 (37%) in r²SCAN+rVV10, 0.18 (21%) in optB88-vdW and 0.27 (30%) in RPBE. These are too few for a pass."], "members": [{"member": "none", "rev-vdW-DF2": -3.01, "r²SCAN+rVV10": -3.54, "optB88-vdW": -2.99, "RPBE": -1.41}, {"member": "CH2CHCH2*, 2 in the cell, or 2.0 a nm²", "note": "On the lowest proposed path DFT found no saddle, and its start relaxed straight to the products. Its own record lists doubts.", "rev-vdW-DF2": -3.3, "r²SCAN+rVV10": -3.82, "optB88-vdW": -3.29, "RPBE": -1.23}, {"member": "NH*, 6 in the cell, or 6.0 a nm²", "note": "Its own record lists doubts. ", "rev-vdW-DF2": -2.24, "r²SCAN+rVV10": -2.76, "optB88-vdW": -2.24, "RPBE": -0.3}, {"member": "CO*, 8 in the cell, or 7.9 a nm²", "rev-vdW-DF2": -1.8, "r²SCAN+rVV10": -2.44, "optB88-vdW": -1.85, "RPBE": 0.94}, {"member": "O*, 8 in the cell, or 7.9 a nm²", "note": "Its own record lists doubts. ", "rev-vdW-DF2": -1.51, "r²SCAN+rVV10": -2.06, "optB88-vdW": -1.55, "RPBE": 0.39}, {"member": "H*, 10 in the cell, or 9.9 a nm²", "rev-vdW-DF2": -2.87, "r²SCAN+rVV10": -3.36, "optB88-vdW": -2.82, "RPBE": -1.18}], "agreement": {"margin": 0.05, "all methods but RPBE": {"on_each_member's_sign": {"agree": 6, "disagree": 0}, "on_each_pair's_order": {"agree": 15, "disagree": 0}}, "all methods": {"on_each_member's_sign": {"agree": 4, "disagree": 2}, "on_each_pair's_order": {"agree": 12, "disagree": 2, "too_close_to_tell": 1}}, "r²SCAN+rVV10 against rev-vdW-DF2": {"on_each_member's_sign": {"agree": 6, "disagree": 0}, "on_each_pair's_order": {"agree": 15, "disagree": 0}, "mean_difference": -0.542, "mean_absolute_difference_as_percent_of_the_mean_size": 22.1, "mean_absolute_difference_in_changes_between_members_as_percent_of_their_mean_size": 6.4}, "optB88-vdW against rev-vdW-DF2": {"on_each_member's_sign": {"agree": 6, "disagree": 0}, "on_each_pair's_order": {"agree": 15, "disagree": 0}, "mean_difference": -0.00167, "mean_absolute_difference_as_percent_of_the_mean_size": 1.2, "mean_absolute_difference_in_changes_between_members_as_percent_of_their_mean_size": 5.2}, "RPBE against rev-vdW-DF2": {"on_each_member's_sign": {"agree": 4, "disagree": 2}, "on_each_pair's_order": {"agree": 12, "disagree": 2, "too_close_to_tell": 1}, "mean_difference": 1.99, "mean_absolute_difference_as_percent_of_the_mean_size": 81.1, "mean_absolute_difference_in_changes_between_members_as_percent_of_their_mean_size": 52.1}}}]}